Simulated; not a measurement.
{"formula": "ZnH2P2O7", "space_group": "C2/c", "property": "orbital make-up of the electronic states", "method": {"name": "r²SCAN, with Löwdin's projections of the states", "program": "our DFT code", "known_error": "In our tests on 61 crystals, our DFT code and VASP agreed within 0.05 eV on a centre and 1 point on a share nine times in ten, but another choice of orbitals often changes a share by 10 to 60% of itself, and typically moves a centre by 0.1 eV, or by 0.3 for an early metal's d and 0.7 for a metal's p."}, "notes": ["Our DFT code projects the states on free atoms' orbitals, made orthogonal by Löwdin's method, and our own script averages over energy, so counts and shares are approximate.", "A shell's centre is the mean energy of the middle 80% of its filled states, over all its element's atoms, and its marks are the means around their 10% and 90% points. Its count includes its share of the bonds, so a formally empty shell has one too.", "What a shell has below the lowest energy that is counted, as in the 2s bands of N, O and F, is left out, so its count can be short.", "In our tests against measurement (in arXiv:1505.05245 and arXiv:2007.11150), r²SCAN put the d states of Zn and Cd 1.6 to 3.2 eV too high.", "Energies are from the valence-band top, and states are counted down to −12 eV, or −17 for Zn 3d. A shell may have gaps between its marks, so its centre is a mean and needn't be a level. Weight in a distant band can pull a mark far out, and the centre too.", "The shares of the highest filled and the lowest empty state are means over any states that are degenerate with them. Those within 0.3 eV can differ, since a flatter band nearby can outweigh that state.", "The remaining notes are on the crystal's structure and ground state.", "The gap in r²SCAN is typically 20 to 30% too narrow, by our tests."], "caution": "Some of these results are doubtful; see the notes after them.", "values": {"filled_shells": {"Zn 3d": {"electrons_per_atom": 10.0, "centre_eV": -3.14, "lower_mark_eV": -4.7, "upper_mark_eV": -1.1}, "H 1s": {"electrons_per_atom": 0.4, "centre_eV": -7.22, "lower_mark_eV": -9.0, "upper_mark_eV": -3.9}, "P 3p": {"electrons_per_atom": 1.1, "centre_eV": -5.19, "lower_mark_eV": -8.5, "upper_mark_eV": -1.6}, "O 2p": {"electrons_per_atom": 5.1, "centre_eV": -2.83, "lower_mark_eV": -7.1, "upper_mark_eV": -0.3}}, "shares_within_0.3_eV_of_the_valence_band_top_percent": {"O 2p": 90, "Zn 3d": 7, "P 3p": 1, "the rest": 2}, "shares_within_0.3_eV_of_the_conduction_band_bottom_percent": {"H 1s": 10, "O 2p": 3, "P 3p": 1, "the rest": 86}, "shares_of_the_highest_filled_state_percent": {"O 2p": 93, "Zn 3d": 5, "P 3p": 1, "the rest": 2}, "shares_of_the_lowest_empty_state_percent": {"H 1s": 10, "O 2p": 2, "the rest": 88}}, "structure": {"cell": {"a": 6.929, "b": 7.752, "c": 9.23, "beta": 100.94}, "sites": [["Zn", "4a", 0, 0, 0], ["H", "8f", 0.1946, 0.2951, 0.1355], ["P", "8f", 0.1728, 0.3734, 0.6862], ["O", "4e", 0, 0.5321, 0.25], ["O", "8f", 0.0973, 0.2152, 0.6047], ["O", "8f", 0.1716, 0.1745, 0.1702], ["O", "8f", 0.2415, 0.0134, 0.8952]], "relaxed_in": "r²SCAN", "starting_structure": "a guess, made by putting other elements into another crystal's structure, and relaxing or resizing it with learned potentials"}, "ground_state": {"method": "r²SCAN", "program": "our DFT code", "energy_above_hull_meV_per_atom": 0, "magnetic_order": "none"}, "notes_on_the_results": {"notes": ["The rest of the states lies in shells that aren't named, such as most elements' outer s, or in no orbital, as between the atoms. At the conduction-band bottom it is so large that the named shells are a poor description. Most metals' empty p shells aren't projected on, so their neighbours' counts and shares take in part of that weight."]}, "run_times": {"this_property": ["Our DFT code, r²SCAN single point with density of states (24 atoms, 75 k-points, 726-point k-mesh for the density of states): 58 s on 16 vCPUs (Intel Xeon)."]}}